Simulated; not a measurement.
{"material": "amorphous Ta₀.₆Sc₀.₄O₂.₁ on monolayer MoS₂", "family": "amorphous insulators on monolayer channels", "design": {"channel": "MoS2", "host": "Ta", "guest": "Sc", "share": 0.4, "nitrogen": 0}, "what": "one cell of amorphous Ta₀.₆Sc₀.₄O₂.₁", "formula": "Sc13Ta19O67", "method": "Quenched from the melt with the learned potential PET-MAD, which also gave the vibrations, and relaxed with its cell in r²SCAN (our DFT code). The gap with vibrations is from one snapshot, so its difference from the gap at rest is noisy. A gap is at Γ. It passes over one filled level for every 20 anions, and up to as many empty ones that are spread over fewer than ten atoms. The optical permittivity is from r²SCAN in VASP.", "check_against_measurements": {"summary": "This method failed its check, against 20 barriers for holes by photoemission on MoS₂ and WS₂ of one or more layers. A change of insulator was 1.31 eV off (root mean square), where 0.5 was allowed and predicting no change gives 1.28. The values were 1.0 eV off, and the worst, one each of TiO₂ and ZnO, 2.5 eV. Three changes of channel on silica were 0.95 eV off, against 0.57. Six conduction edges by internal photoemission were from 0.4 eV too low to 1.4 eV too high. These figures are from before hydrogen was tethered to the anions in the melt. The channel's gap, which the barrier for electrons subtracts, is unchecked, as are the density, the permittivity and the bonds.", "properties": {}}, "caveats": ["By our own rule, a cell is partly crystallised if its cations' strongest Bragg peak is over half a perfect crystal's. Glassy ones have 0.15 to 0.4 of it, and some lie between.", "The hybrid's gaps of these glasses can miss those of real films by about 2 eV either way. Silica's is 9.9 eV against a measured 8.9 (Afanas'ev and Stesmans, 2000)."], "quench_ps": 13.8, "partly_crystallised": false, "density_g_cm3": 6.296, "optical_permittivity_zz": 4.111, "gap_ev": {"r2scan": 3.958, "hse06": 5.04, "dielectric_dependent_pbe0": 5.747, "dielectric_dependent_pbe0_with_vibrations": 5.601}, "cations": {"Sc": {"anions_around": 6.077, "median_bond_angstrom": 2.111}, "Ta": {"anions_around": 5.737, "median_bond_angstrom": 1.977}}, "largest_force_left_ev_angstrom": 0.047, "structure_from_learned_potential": {"lattice_angstrom": [[11.063, 0.0, 0.0], [0.0, 11.063, 0.0], [0.0, 0.0, 11.063]], "sites_fractional": [["O", 0.7135, 0.9982, 0.5123], ["Ta", 0.6855, 0.5484, 0.3946], ["O", 0.9325, 0.0306, 0.6618], ["O", 0.3885, 0.4831, 0.1566], ["Ta", 0.8471, 0.7884, 0.2373], ["Ta", 0.1558, 0.8539, 0.491], ["O", 0.5351, 0.1984, 0.5337], ["Ta", 0.4562, 0.8151, 0.6122], ["O", 0.4795, 0.3744, 0.6577], ["O", 0.4446, 0.6495, 0.6722], ["Sc", 0.4212, 0.8833, 0.2953], ["O", 0.7989, 0.0844, 0.8701], ["O", 0.8706, 0.537, 0.9999], ["O", 0.8208, 0.1164, 0.1115], ["O", 0.4072, 0.3672, 0.3689], ["Sc", 0.0435, 0.6269, 0.6864], ["Sc", 0.6372, 0.7756, 0.9808], ["Ta", 0.3074, 0.4691, 0.0081], ["O", 0.0661, 0.2372, 0.3901], ["Ta", 0.3055, 0.9953, 0.8125], ["O", 0.0398, 0.5354, 0.5284], ["O", 0.7953, 0.2061, 0.601], ["O", 0.2774, 0.2976, 0.0327], ["Sc", 0.0167, 0.6443, 0.0112], ["O", 0.8911, 0.3463, 0.1594], ["O", 0.2017, 0.5565, 0.7486], ["O", 0.2742, 0.8024, 0.5954], ["O", 0.1179, 0.1112, 0.1832], ["O", 0.6295, 0.5769, 0.0293], ["O", 0.5177, 0.7943, 0.1157], ["O", 0.9172, 0.7653, 0.3865], ["O", 0.1402, 0.4845, 0.3228], ["Sc", 0.9521, 0.1944, 0.2243], ["O", 0.3479, 0.1635, 0.7915], ["O", 0.9505, 0.9203, 0.161], ["O", 0.5191, 0.0281, 0.3429], ["O", 0.4053, 0.45, 0.8609], ["O", 0.4808, 0.8109, 0.4524], ["O", 0.609, 0.1728, 0.7525], ["Ta", 0.3236, 0.1404, 0.079], ["Ta", 0.9957, 0.8924, 0.768], ["Sc", 0.3322, 0.5354, 0.335], ["Sc", 0.1938, 0.107, 0.3556], ["O", 0.2647, 0.9347, 0.3793], ["O", 0.7375, 0.9291, 0.2578], ["O", 0.3753, 0.8705, 0.9038], ["Ta", 0.6601, 0.3081, 0.6329], ["O", 0.8669, 0.6139, 0.708], ["Ta", 0.7698, 0.4374, 0.0893], ["Ta", 0.3863, 0.2239, 0.6375], ["O", 0.2923, 0.524, 0.5157], ["O", 0.6984, 0.4195, 0.7481], ["O", 0.9891, 0.9608, 0.932], ["O", 0.7077, 0.6891, 0.2622], ["O", 0.2599, 0.338, 0.6417], ["O", 0.3177, 0.1667, 0.4881], ["O", 0.4051, 0.978, 0.6695], ["Ta", 0.6962, 0.0546, 0.3598], ["Sc", 0.5345, 0.6146, 0.1798], ["O", 0.0339, 0.7997, 0.6157], ["O", 0.9725, 0.6588, 0.1918], ["O", 0.0265, 0.7382, 0.8425], ["Sc", 0.7398, 0.0298, 0.6949], ["O", 0.3442, 0.1663, 0.2504], ["O", 0.4752, 0.1368, 0.0188], ["O", 0.0299, 0.2744, 0.6084], ["O", 0.1432, 0.7207, 0.392], ["Sc", 0.1096, 0.9555, 0.0832], ["O", 0.3175, 0.95, 0.1387], ["O", 0.3466, 0.7093, 0.2274], ["O", 0.6701, 0.4079, 0.4919], ["O", 0.821, 0.8551, 0.7529], ["O", 0.1615, 0.7809, 0.051], ["O", 0.6722, 0.4671, 0.2299], ["Ta", 0.7351, 0.7113, 0.6894], ["O", 0.859, 0.1372, 0.3743], ["Ta", 0.9573, 0.15, 0.5308], ["O", 0.6307, 0.2179, 0.3099], ["Ta", 0.3429, 0.5082, 0.6764], ["O", 0.075, 0.0174, 0.4787], ["O", 0.6408, 0.6634, 0.8206], ["O", 0.5164, 0.5805, 0.3611], ["O", 0.1512, 0.5242, 0.0119], ["O", 0.6733, 0.3404, 0.982], ["Ta", 0.0152, 0.5975, 0.3601], ["Sc", 0.6415, 0.1596, 0.9322], ["Ta", 0.4705, 0.2159, 0.3666], ["Sc", 0.1365, 0.3827, 0.4994], ["O", 0.6101, 0.857, 0.6788], ["Sc", 0.5902, 0.4896, 0.8751], ["O", 0.6921, 0.6606, 0.5316], ["O", 0.6565, 0.9603, 0.9795], ["O", 0.157, 0.9622, 0.7445], ["O", 0.375, 0.6386, 0.9843], ["O", 0.222, 0.0577, 0.9609], ["Ta", 0.3332, 0.7812, 0.0635], ["O", 0.8604, 0.5252, 0.3728], ["Ta", 0.827, 0.9803, 0.0149], ["O", 0.8058, 0.7954, 0.044]]}, "structure_after_r2scan": {"lattice_angstrom": [[10.967, 0.081, -0.23], [0.081, 10.993, 0.152], [-0.23, 0.152, 11.152]], "sites_fractional": [["O", 0.7145, 0.9832, 0.5155], ["Ta", 0.6972, 0.5589, 0.3966], ["O", 0.9261, 0.0199, 0.6595], ["O", 0.3887, 0.4942, 0.1511], ["Ta", 0.859, 0.7983, 0.2376], ["Ta", 0.1257, 0.8449, 0.474], ["O", 0.5425, 0.1983, 0.5305], ["Ta", 0.4334, 0.8216, 0.6189], ["O", 0.4869, 0.3707, 0.6601], ["O", 0.4278, 0.6562, 0.6801], ["Sc", 0.3981, 0.8844, 0.3052], ["O", 0.7968, 0.0884, 0.8601], ["O", 0.8716, 0.5385, 0.0121], ["O", 0.7978, 0.1202, 0.0899], ["O", 0.4154, 0.3763, 0.3614], ["Sc", 0.0397, 0.6135, 0.6901], ["Sc", 0.6492, 0.7654, 0.9696], ["Ta", 0.3061, 0.4768, 0.0037], ["O", 0.0561, 0.232, 0.3936], ["Ta", 0.2989, 0.0101, 0.817], ["O", 0.054, 0.5266, 0.5303], ["O", 0.7917, 0.1994, 0.6018], ["O", 0.2821, 0.3023, 0.0259], ["Sc", 0.017, 0.6499, 0.017], ["O", 0.8902, 0.3372, 0.1699], ["O", 0.2006, 0.5376, 0.7508], ["O", 0.2542, 0.824, 0.5888], ["O", 0.1122, 0.1148, 0.1846], ["O", 0.6308, 0.574, 0.0262], ["O", 0.5239, 0.7828, 0.0885], ["O", 0.9568, 0.7978, 0.3836], ["O", 0.1481, 0.4654, 0.3246], ["Sc", 0.9379, 0.1729, 0.2216], ["O", 0.3566, 0.1718, 0.8061], ["O", 0.9462, 0.9428, 0.1604], ["O", 0.5088, 0.0228, 0.3497], ["O", 0.4139, 0.4526, 0.8635], ["O", 0.4595, 0.806, 0.4633], ["O", 0.5947, 0.1698, 0.7472], ["Ta", 0.3294, 0.1456, 0.08], ["Ta", 0.9966, 0.8846, 0.765], ["Sc", 0.3393, 0.5473, 0.3418], ["Sc", 0.1884, 0.111, 0.3573], ["O", 0.2336, 0.9285, 0.3616], ["O", 0.7377, 0.9322, 0.2593], ["O", 0.3784, 0.8814, 0.8995], ["Ta", 0.664, 0.312, 0.633], ["O", 0.8606, 0.6101, 0.7033], ["Ta", 0.7712, 0.4368, 0.0967], ["Ta", 0.4033, 0.2076, 0.645], ["O", 0.3046, 0.5165, 0.518], ["O", 0.7111, 0.4074, 0.7561], ["O", 0.9887, 0.9532, 0.9293], ["O", 0.7228, 0.6994, 0.2656], ["O", 0.2713, 0.326, 0.6487], ["O", 0.3191, 0.1751, 0.4858], ["O", 0.3901, 0.002, 0.6664], ["Ta", 0.686, 0.046, 0.3648], ["Sc", 0.54, 0.6142, 0.1761], ["O", 0.029, 0.7906, 0.618], ["O", 0.9819, 0.6652, 0.2007], ["O", 0.0284, 0.727, 0.8422], ["Sc", 0.7289, 0.0261, 0.6944], ["O", 0.3377, 0.1714, 0.2498], ["O", 0.4842, 0.1381, 0.0315], ["O", 0.0321, 0.2638, 0.6114], ["O", 0.1696, 0.6977, 0.3904], ["Sc", 0.113, 0.9624, 0.0833], ["O", 0.3212, 0.9554, 0.1359], ["O", 0.3606, 0.7184, 0.2203], ["O", 0.681, 0.418, 0.4981], ["O", 0.8151, 0.8518, 0.7614], ["O", 0.1632, 0.7883, 0.055], ["O", 0.6802, 0.4747, 0.2345], ["Ta", 0.731, 0.7161, 0.6857], ["O", 0.8497, 0.1306, 0.3761], ["Ta", 0.9514, 0.1452, 0.5313], ["O", 0.6243, 0.2125, 0.3079], ["Ta", 0.3453, 0.4993, 0.682], ["O", 0.0689, 0.0151, 0.4817], ["O", 0.6431, 0.6553, 0.8129], ["O", 0.5245, 0.5884, 0.3571], ["O", 0.1457, 0.5233, 0.0163], ["O", 0.6756, 0.34, 0.988], ["Ta", 0.0373, 0.5851, 0.3601], ["Sc", 0.6433, 0.1607, 0.9359], ["Ta", 0.4664, 0.2204, 0.367], ["Sc", 0.1453, 0.3635, 0.5075], ["O", 0.5945, 0.8597, 0.6818], ["Sc", 0.5982, 0.4822, 0.8737], ["O", 0.6938, 0.6752, 0.5245], ["O", 0.6589, 0.952, 0.962], ["O", 0.1495, 0.965, 0.7518], ["O", 0.3505, 0.6483, 0.9663], ["O", 0.2187, 0.067, 0.9618], ["Ta", 0.3399, 0.7882, 0.0538], ["O", 0.8708, 0.5389, 0.3799], ["Ta", 0.8281, 0.9809, 0.0032], ["O", 0.8177, 0.7955, 0.0498]]}, "run_times": ["r²SCAN and HSE06 on the channel in our DFT code, 2 runs (3 to 12 atoms): 8 to 30 s each on 16 vCPUs (AMD EPYC, Intel Xeon).", "melt, quench and vibrations of the glass with PET-MAD, 6 runs (99 atoms): 2,067 to 2,148 s each on 4 vCPUs (AMD EPYC).", "r²SCAN relaxation of the glass in our DFT code, 6 runs (99 atoms): 135 to 538 s each on 16 vCPUs (AMD EPYC, Intel Xeon).", "levels of the glass in our DFT code, once with HSE06 and twice with dielectric-dependent PBE0, 6 runs (99 atoms): 218 to 419 s each on 16 vCPUs (AMD EPYC).", "melt and quench of the film with PET-MAD, 16 runs (124 atoms): 1,950 to 2,430 s each on 4 vCPUs (AMD EPYC).", "relaxation of the sheet on the film with PET-MAD and D3, 16 runs (160 atoms): 234 to 647 s each on 4 vCPUs (AMD EPYC, Intel Xeon).", "r²SCAN+rVV10 relaxation of the stack in our DFT code, 16 runs (160 atoms): 65 to 120 s each on 16 vCPUs (AMD EPYC, Intel Xeon)."]}